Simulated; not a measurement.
{"formula": "PdGa", "space_group": "P2_13", "property": "sound speeds, the Debye temperature, and rough estimates of the thermal conductivity", "method": {"name": "Christoffel's equation for sound, starting from the crystal as relaxed in SCAN", "program": "VASP 6.6.1", "run_in": "SCAN", "by_quantity": ["Debye temperature, longitudinal speed of sound, transverse speed of sound: SCAN, from the elastic constants"], "in_general": "The elastic constants, from strained cells in the ground state's own method, give the speeds and the Debye temperature. Cahill's model gives the conductivity of a glass, and Slack's formula a rough one for the crystal, with no scattering calculated and the anharmonicity guessed from Poisson's ratio. In our test on 51 measured crystals, with r²SCAN's elastic constants, Slack's was typically off by a factor of 2.6, either way. The ground state's own program gives the stresses. Our own scripts fit the elastic constants to them, and apply the published formulas."}, "structure": {"cell": {"a": 4.882}, "sites": [["Pd", "4a", 0.3589, 0.3589, 0.3589], ["Ga", "4a", 0.657, 0.657, 0.657]], "relaxed_in": "SCAN", "starting_structure": "a measured one from the Crystallography Open Database"}, "values": {"longitudinal_sound_speed_of_a_polycrystal_in_km/s": 4.81, "shear_sound_speed_of_a_polycrystal_in_km/s": 2.46, "Debye_mean_of_the_sound_speeds_in_km/s": 2.75, "highest_sound_speed_in_any_direction_in_km/s": 4.84, "lowest_sound_speed_in_any_direction_in_km/s": 2.43, "acoustic_impedance_of_a_polycrystal_in_MRayl": 48.3, "Debye_temperature_from_the_elastic_constants_in_K": 336, "least_lattice_thermal_conductivity_at_300_K_by_Cahill's_model_in_W/(m_K)": 0.83, "lattice_thermal_conductivity_at_300_K_by_Slack's_formula_in_W/(m_K)": null}, "notes_on_the_results": {"notes": ["Sound, from the elastic constants by VASP's SCAN: in a polycrystal 4.81 km/s lengthwise and 2.46 in shear, from a bulk modulus of 151 GPa, a shear modulus of 60.8 GPa and a density of 10.05 g/cm³. Its acoustic impedance is 48.3 MRayl.", "The three waves' speeds in km/s are 4.84, 2.43 and 2.43 along a. Over all directions they range from 2.43 to 4.84.", "Debye temperature: 336 K, from a mean speed of 2.75 km/s, which is over the single crystal's directions and weights the slowest waves most.", "Cahill's model gives 0.83 W/(m K) at 300 K for the conductivity that its lattice would have as a glass, which is roughly the least that it could have.", "In SCAN it is a metal, whose electrons carry and scatter heat, so Slack's estimate is left out."]}, "run_times": {"this_calculation": ["The learned potential PET-OMat, finite-difference Hessian to precondition DFT's relaxation, 2 runs (8 atoms): 15 s each on 4 vCPUs (Intel Xeon).", "VASP, SCAN relaxation in a fixed cell for the elastic constants, 2 runs (8 atoms, 14×14×14 k-mesh): 2.4 h (6 steps) and 4.6 h (10 steps) on 32 vCPUs.", "Together these used 224 vCPU-hours."]}}